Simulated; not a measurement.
{"formula": "V3Co2Pt2", "space_group": "Cmmm", "property": "plasma frequency and Fermi velocity", "method": {"name": "r²SCAN", "program": "The DFT code and BoltzTraP2 26.3.1", "known_error": "In our tests on 28 metals, its plasma frequencies missed the measured ones by 13% in the median and were mostly too high, most of all in the magnets Fe and FeSn, at 1.7 and 2.6 times the measured."}, "notes": ["BoltzTraP2 interpolated the bands from 1269 irreducible k-points. The sums over the Fermi surface are at 300 K, without spin–orbit coupling. The plasma frequency is Drude's, unscreened. All electrons are taken to have one mean free path λ, which isn't calculated. Correlations that make electrons heavier are left out.", "These are the figures of the magnetic order that is given, and can change much with that order.", "The remaining notes are on the crystal's structure and ground state.", "r²SCAN puts the magnetic metals Cr, Fe and Co too low in energy beside many of their compounds, so one that has been made can seem unstable, most of all where that element is among its competing phases.", "r²SCAN can give a metal moments that are too large, or that the real one lacks, and can choose the wrong order."], "caution": "The crystal's structure or ground state is in some doubt; see the notes after the results.", "structure": {"cell": {"a": 3.791, "b": 18.216, "c": 2.686}, "sites": [["V", "2a", 0, 0, 0], ["V", "4i", 0, 0.1612, 0], ["Co", "4j", 0, 0.285, 0.5], ["Pt", "4j", 0, 0.4238, 0.5]], "relaxed_in": "r²SCAN", "starting_structure": "a calculated one from the Alexandria database"}, "values": {"plasma_frequency_eV": 3.53, "rms_fermi_velocity_1e5_m_per_s": 2.9, "resistivity_times_mean_free_path_1e-16_ohm_m2": 12.6, "lowest_plasma_frequency_eV": 2.22, "highest_plasma_frequency_eV": 4.83, "resistivity_times_mean_free_path_along_best_axis_1e-16_ohm_m2": 7.08, "resistivity_times_mean_free_path_along_worst_axis_1e-16_ohm_m2": 30.3, "spin_polarisation_of_current_percent": -17}, "ground_state": {"method": "r²SCAN", "program": "dft", "energy_above_hull_meV_per_atom": 123, "magnetic_order": "ferrimagnetic"}, "notes_on_the_results": {"notes": ["The plasma frequency is 4.83 eV along a, 3.01 along c and 2.22 along b, with a root mean square of 3.53.", "The resistivity times λ is 7.08 × 10⁻¹⁶ Ω m² along a, 15.8 along c and 30.3 along b, with a harmonic mean of 12.6.", "The mean plasma frequency is 2.28 eV for the majority spin and 2.69 eV for the minority spin, which add in squares. In these sums the two spins have 0.46 and 0.30 states per eV and atom, with root-mean-square velocities of 2.40 and 3.53 × 10⁵ m/s. With one relaxation time, the current's spin polarisation is 17%, in favour of the minority spin.", "The remaining notes are on the crystal's structure and ground state.", "In its magnetic order, a distortion shifts atoms by up to 0.03 Å, which is averaged out in the structure that is given."]}, "run_times": {"this_property": ["r²SCAN single point with band energies, 11 runs (14 atoms, 480 k-points, spin-polarised): from 99 s (bands at 81 k-points) to 10 min (bands at 320 k-points) on 4 vCPUs (Intel Xeon), summing to 59 min.", "BoltzTraP2, band interpolation and Boltzmann transport, 4 runs (14 atoms): from 8 s (25 bands, 81 irreducible k-points) to 19 s (26 bands, 1,269 irreducible k-points) on 4 vCPUs (AMD EPYC), summing to 47 s.", "Together these used 4.0 vCPU-hours."]}}